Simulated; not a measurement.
{"formula": "C32H28N10O4S2", "space_group": "P-1", "property": "Bader charges", "method": {"name": "r²SCAN+rVV10, with Bader's analysis of the density", "program": "our DFT code", "known_error": "In our tests on over 100 crystals, our DFT code's and VASP's mean charges of an element differed by 0.01 e in the median, and by about 0.3 e at most, in perchlorates, where our DFT code's match a calculation with all the electrons."}, "notes": ["Sites are numbered by element in the order of the structure's list, and are given only where an element's atoms differ by 0.05 e or more.", "A Bader charge is not an oxidation state: in a salt it's usually smaller, and in an alloy it also counts how the atoms share the space.", "Our own script averages the atoms' charges, and gives any maximum of the density on a bond between two like atoms of a non-metal or metalloid to those atoms.", "The remaining notes are on the crystal's structure and ground state.", "In a crystal of molecules, the gap in r²SCAN+rVV10 was typically 35 to 45% narrower than by G₀W₀ in our tests."], "structure": {"cell": {"a": 5.536, "b": 7.968, "c": 17.574, "alpha": 81.03, "beta": 84.57, "gamma": 78.04}, "sites": [["C", "2i", 0.0274, 0.2657, 0.4835], ["C", "2i", 0.052, 0.621, 0.7645], ["C", "2i", 0.0514, 0.0828, 0.6056], ["C", "2i", 0.0605, 0.7649, 0.798], ["C", "2i", 0.1614, 0.1291, 0.5323], ["C", "2i", 0.1792, 0.8253, 0.3729], ["C", "2i", 0.2034, 0.6519, 0.4898], ["C", "2i", 0.2418, 0.5576, 0.7106], ["C", "2i", 0.2649, 0.8453, 0.7807], ["C", "2i", 0.2928, 0.3349, 0.0165], ["C", "2i", 0.3558, 0.8623, 0.9607], ["C", "2i", 0.3743, 0.3747, 0.9401], ["C", "2i", 0.3928, 0.7141, 0.0821], ["C", "2i", 0.3979, 0.0391, 0.509], ["C", "2i", 0.4453, 0.6415, 0.6939], ["C", "2i", 0.4576, 0.7824, 0.7292], ["H", "2i", 0.0402, 0.0502, 0.9336], ["H", "2i", 0.0933, 0.1838, 0.1635], ["H", "2i", 0.105, 0.4427, 0.2221], ["H", "2i", 0.1006, 0.3067, 0.4259], ["H", "2i", 0.1181, 0.3405, 0.7002], ["H", "2i", 0.1459, 0.9766, 0.6449], ["H", "2i", 0.1139, 0.3987, 0.0394], ["H", "2i", 0.2651, 0.8568, 0.3157], ["H", "2i", 0.2652, 0.4689, 0.8992], ["H", "2i", 0.3089, 0.5459, 0.527], ["H", "2i", 0.3119, 0.6933, 0.1406], ["H", "2i", 0.3754, 0.3741, 0.6404], ["H", "2i", 0.3854, 0.1541, 0.2834], ["H", "2i", 0.4067, 0.4081, 0.3465], ["O", "2i", 0.0504, 0.1635, 0.7975], ["O", "2i", 0.5064, 0.0794, 0.7998], ["N", "2i", 0.2131, 0.988, 0.9124], ["N", "2i", 0.2235, 0.4244, 0.6734], ["N", "2i", 0.2559, 0.8318, 0.033], ["N", "2i", 0.3067, 0.6941, 0.4194], ["N", "2i", 0.4247, 0.2173, 0.0669], ["S", "2i", 0.2676, 0.0343, 0.8181]], "relaxed_in": "r²SCAN+rVV10", "starting_structure": "a measured one from the Crystallography Open Database"}, "values": {"mean_charges_e": {"C": 0.24, "H": 0.17, "O": -1.38, "N": -1.33, "S": 3.15}, "charges_of_unlike_sites_e": {"C1": -0.01, "C2": -0.04, "C3": -0.03, "C4": -0.05, "C5": 0.09, "C6": 0.53, "C7": 0.56, "C8": 0.51, "C9": -0.22, "C10": 0.57, "C11": 1.63, "C12": -0.02, "C13": 0.57, "C14": -0.17, "C15": -0.03, "C16": -0.02, "H1": 0.53, "H2": 0.12, "H3": 0.06, "H4": 0.08, "H5": 0.46, "H6": 0.09, "H7": 0.05, "H8": 0.11, "H9": 0.09, "H10": 0.08, "H11": 0.13, "H12": 0.48, "H13": 0.09, "H14": 0.06, "N1": -1.5, "N2": -1.29, "N3": -1.3, "N4": -1.31, "N5": -1.28}, "mean_basin_volumes_Å3": {"C": 10.5, "H": 5.7, "O": 17.8, "N": 15.6, "S": 5.6}}, "ground_state": {"method": "r²SCAN+rVV10", "program": "our DFT code", "energy_above_hull_meV_per_atom": 255, "magnetic_order": "none"}, "notes_on_the_results": {"notes": ["The remaining notes are on the crystal's structure and ground state.", "Its volume ends 6% smaller than in the measured structure from which it began. The calculation leaves out thermal and zero-point expansion."]}, "run_times": {"this_property": ["Our DFT code, r²SCAN+rVV10 single point with Bader charges (76 atoms, 60 k-points): 46 s on 16 vCPUs (Intel Xeon)."]}}